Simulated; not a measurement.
{"material": "amorphous SiO₂/largely crystalline HfO₂ with an oxide layer of 75% Al and 25% Eu", "family": "dipole layers between amorphous silica and largely crystalline hafnia", "design": {"dopant": "Eu", "codopant": "Al", "share": 75}, "added_cations_1e14_per_cm2": {"Al": 5.44, "Eu": 1.81}, "method": "Learned potentials made this structure. NEP89 quenched the two films, and PET-MAD relaxed them, and then, with every mass set to 25 u, melted the middle of the stack at 5000 K, held it at 3200 K for 4.5 ps, cooled it to 1400 K in 9 ps and then to 100 K, and relaxed it. r²SCAN in VASP at 420 eV (PAW, Γ point, dipole correction) then relaxed it for up to 12 steps, towards 0.12 eV/Å. Atoms tagged 0 stayed where the potentials put them, and those tagged 2 moved as one body. A threshold shift is the vacuum step of a blank, which is the same stack with a layer of HfO₂, less this stack's. The learned potential is poor for open 4f shells, so it melted Y in place of Eu, and only the DFT relaxation tells the two apart. There Eu is trivalent, with its 4f electrons held in the core, so their levels are left out of the gap. Our DFT code has no PAW file of Eu, Gd or Yb with 4f in the core, so VASP calculated these cells. The undoped ones are our DFT code's.", "check_against_measurements": "This method missed its check: for six elements, differences between mean shifts were 0.32 V off, where 0.25 was allowed and predicting no change gives 0.44. That supports a large change's direction, and not its size. The other quantities are unchecked. Measured with Al alone, in other stacks: +40 mV for each 10¹⁴/cm² (Suarez-Segovia et al., IEEE Electron Device Letters), and +0.12 V for 0.56 nm of its oxide (Zheng et al., IEEE Transactions on Electron Devices, 2022). No measured shift was compared for Eu.", "limits": "There is no silicon channel, gate metal or fixed charge, and the layer was put at the interface by hand. The potentials have no explicit long-range electrostatics. PET-MAD's energies favour large dipoles more than r²SCAN's do, so it probably exaggerates differences between layers. The slab's free faces can set its gap. The melt's height is fixed by an assumed volume for each oxide, which the added thickness mostly repeats.", "note": "This is one small glass. Its step scatters from glass to glass by 0.6 to 1.2 V, depending on the layer, so only the mean of many is a prediction. A state's shares are of its weight inside VASP's PAW spheres, and another division would give other shares.", "zero_of_the_shifts": "The blank only adds HfO₂ to HfO₂, which should shift nothing, yet its vacuum step lies 0.26 ± 0.05 V from that of the stack with no layer, for an unknown cause. So the zero of these shifts is unsure by about that much, and those from the blank were mostly more negative than the measured ones.", "threshold_shift_of_all_cells_V": {"mean": 0.061, "standard_error": 0.088, "cells": 125, "mean_from_the_stack_with_no_layer": 0.329}, "r2SCAN": {"vacuum_step_hafnia_less_silica_eV": -1.284, "slab_gap_eV": 4.093, "highest_filled_state_shares": {"O": 0.98, "Si": 0.0, "Hf": 0.01, "Al": 0.01, "Eu": 0.0}, "lowest_empty_state_shares": {"O": 0.15, "Si": 0.0, "Hf": 0.84, "Al": 0.0, "Eu": 0.01}, "threshold_shift_V": -0.144, "largest_force_left_eV_per_angstrom": 0.109, "dopants": {"Al": {"effective_coordination_number": 4.05, "oxygen_bond_angstrom": 1.787, "share_of_its_oxygens_on_Si": 0.24, "share_of_its_oxygens_on_Hf": 0.62}, "Eu": {"effective_coordination_number": 5.61, "oxygen_bond_angstrom": 2.311, "share_of_its_oxygens_on_Si": 0.5, "share_of_its_oxygens_on_Hf": 0.5}}, "Si_O_Si_bridges": 44, "oxygens_on_one_Si": 8, "O_O_bonds": 0}, "structure_from_the_learned_potentials": {"cell_angstrom": [10.5, 10.5, 29.0], "elements": "O Si Si Si O O O Si O O O Si Si O Si O Si Si Si O Si O O Si O O O Si Si O O O O O Si O O Si O O Si O O O O Si O O Si O O O O Si O Si O O O Si Si O O Si O O O O O O O O O O O O O O O Hf O O O Hf O O O Hf O O Hf O Hf O O O O Hf O O O Hf O O Hf O O Hf Hf Hf O O O Hf O Hf O O O O O Hf Hf Hf Hf O O O Hf Hf O O Hf O O O Hf Hf Hf O Hf O O O Al O Eu O Al O O O O O Al Eu Al O O Al Al O O O", "tags": "00111100000110111001000110100110001110100111110011010100111110001101111012212111111212121221211121122221122121122121221212122111122212221121222111111111111111111111", "positions_angstrom": [[3.377, 3.662, 6.117], [4.443, 4.417, 7.101], [6.861, 6.236, 9.32], [4.283, 0.459, 12.695], [7.575, 6.803, 12.823], [0.691, 5.888, 11.785], [4.053, 10.207, 8.566], [3.452, 9.07, 7.563], [10.32, 10.194, 5.931], [0.429, 7.787, 7.214], [9.6, 4.135, 7.429], [3.696, 8.186, 12.165], [4.825, 10.078, 10.013], [0.727, 4.237, 5.474], [6.481, 0.894, 14.783], [4.234, 0.643, 11.098], [0.699, 7.482, 11.486], [1.226, 7.245, 8.563], [0.24, 4.218, 8.547], [4.369, 3.371, 11.31], [5.361, 7.169, 7.046], [0.87, 9.965, 8.386], [9.397, 2.346, 5.44], [8.242, 7.606, 11.64], [0.253, 1.245, 10.518], [4.699, 8.564, 6.659], [8.464, 0.777, 11.649], [9.644, 3.925, 5.842], [10.428, 0.563, 9.061], [2.07, 8.121, 12.016], [8.998, 10.236, 9.366], [4.219, 6.012, 6.978], [7.773, 5.666, 8.073], [6.551, 6.678, 6.054], [3.388, 3.165, 12.607], [7.721, 4.511, 13.9], [0.266, 3.896, 10.141], [0.819, 9.331, 6.886], [5.647, 0.932, 13.365], [2.749, 7.837, 8.401], [1.814, 3.294, 6.32], [8.039, 6.706, 10.294], [3.13, 1.57, 13.181], [3.83, 9.501, 13.182], [7.621, 2.0, 14.592], [1.41, 4.647, 11.081], [6.019, 4.172, 6.709], [0.948, 5.666, 8.659], [7.844, 10.3, 10.503], [6.377, 0.059, 9.809], [9.992, 1.498, 7.808], [9.777, 7.996, 12.047], [1.41, 1.772, 5.91], [4.299, 4.51, 10.134], [2.364, 9.515, 6.435], [7.235, 5.285, 6.564], [4.334, 6.891, 12.809], [1.88, 3.572, 12.206], [0.609, 7.82, 9.917], [9.936, 1.408, 12.014], [8.63, 3.17, 14.105], [4.112, 3.984, 8.626], [5.928, 7.349, 8.573], [10.37, 1.303, 6.226], [5.745, 5.302, 10.126], [0.412, 0.792, 13.156], [1.483, 3.366, 7.918], [7.473, 8.966, 11.326], [4.464, 8.656, 10.764], [9.434, 2.822, 12.704], [2.849, 5.214, 10.466], [8.346, 4.826, 5.447], [4.724, 8.583, 15.792], [3.426, 5.409, 21.742], [10.425, 0.158, 21.739], [5.129, 1.529, 19.845], [6.925, 7.936, 21.552], [1.667, 4.085, 19.745], [5.131, 9.368, 19.513], [3.382, 8.226, 19.409], [5.212, 6.805, 19.895], [8.69, 4.085, 19.779], [10.127, 10.116, 18.036], [10.426, 3.935, 23.128], [3.364, 9.634, 17.729], [8.674, 2.641, 23.499], [7.034, 4.383, 17.911], [1.676, 1.272, 22.022], [2.125, 0.131, 15.695], [5.175, 7.894, 23.508], [3.426, 3.934, 23.125], [6.853, 6.942, 17.839], [5.178, 1.271, 22.022], [8.655, 6.802, 19.858], [1.603, 6.87, 19.893], [3.437, 6.77, 18.04], [3.424, 2.682, 21.539], [6.587, 8.414, 16.082], [6.995, 9.546, 17.784], [1.68, 5.081, 23.559], [3.426, 0.156, 21.736], [8.676, 6.527, 22.039], [1.675, 2.641, 23.493], [5.176, 4.035, 19.543], [1.745, 5.539, 18.309], [8.676, 10.338, 23.556], [10.427, 5.411, 21.747], [6.818, 8.181, 19.471], [10.425, 9.191, 23.135], [1.585, 0.394, 17.969], [5.01, 4.993, 16.095], [5.176, 2.64, 23.494], [10.418, 2.686, 21.541], [8.64, 5.526, 18.319], [5.176, 5.08, 23.558], [10.348, 8.357, 19.39], [10.417, 7.938, 21.553], [8.673, 7.895, 23.514], [3.333, 4.237, 17.881], [6.924, 2.684, 21.54], [9.618, 3.491, 15.314], [8.675, 1.274, 22.025], [6.974, 2.97, 19.435], [5.178, 6.523, 22.036], [6.927, 3.933, 23.127], [8.533, 9.312, 19.77], [1.665, 1.501, 19.813], [0.58, 2.16, 17.558], [5.214, 0.42, 18.102], [3.426, 9.189, 23.131], [6.928, 5.409, 21.744], [1.677, 10.336, 23.553], [10.458, 2.924, 19.42], [5.175, 10.336, 23.554], [1.673, 7.895, 23.506], [8.678, 5.082, 23.56], [5.171, 5.484, 18.042], [3.409, 2.91, 19.461], [6.926, 9.189, 23.134], [10.405, 7.006, 17.784], [1.676, 6.524, 22.036], [6.927, 0.156, 21.739], [3.424, 7.934, 21.551], [8.876, 1.519, 19.817], [1.602, 1.193, 14.37], [1.779, 2.727, 15.222], [5.546, 5.589, 14.002], [1.378, 5.209, 16.285], [0.592, 6.804, 15.985], [7.157, 9.947, 14.986], [3.501, 1.659, 17.842], [1.823, 7.941, 15.831], [7.08, 1.415, 18.158], [1.615, 9.349, 19.441], [0.543, 3.547, 16.26], [3.857, 3.102, 15.963], [8.451, 0.191, 18.596], [9.772, 6.644, 14.96], [10.304, 4.425, 17.946], [3.047, 9.087, 15.991], [8.354, 6.146, 14.244], [4.136, 3.842, 13.838], [5.388, 1.244, 15.986], [7.014, 6.715, 15.235]]}, "structure_after_r2SCAN": {"cell_angstrom": [10.5, 10.5, 29.0], "elements": "O Si Si Si O O O Si O O O Si Si O Si O Si Si Si O Si O O Si O O O Si Si O O O O O Si O O Si O O Si O O O O Si O O Si O O O O Si O Si O O O Si Si O O Si O O O O O O O O O O O O O O O Hf O O O Hf O O O Hf O O Hf O Hf O O O O Hf O O O Hf O O Hf O O Hf Hf Hf O O O Hf O Hf O O O O O Hf Hf Hf Hf O O O Hf Hf O O Hf O O O Hf Hf Hf O Hf O O O Al O Eu O Al O O O O O Al Eu Al O O Al Al O O O", "tags": "00111100000110111001000110100110001110100111110011010100111110001101111012212111111212121221211121122221122121122121221212122111122212221121222111111111111111111111", "positions_angstrom": [[3.377, 3.662, 6.117], [4.443, 4.417, 7.101], [6.871, 6.248, 9.318], [4.308, 0.519, 12.662], [7.583, 6.901, 12.812], [0.687, 5.929, 11.762], [4.053, 10.207, 8.566], [3.452, 9.07, 7.563], [10.32, 10.194, 5.931], [0.429, 7.787, 7.214], [9.6, 4.135, 7.429], [3.674, 8.265, 12.14], [4.82, 10.145, 10.004], [0.727, 4.237, 5.474], [6.583, 0.924, 14.683], [4.191, 0.706, 11.07], [0.69, 7.524, 11.473], [1.226, 7.245, 8.563], [0.24, 4.218, 8.547], [4.387, 3.383, 11.272], [5.361, 7.169, 7.046], [0.87, 9.965, 8.386], [9.397, 2.346, 5.44], [8.239, 7.683, 11.605], [0.291, 1.246, 10.504], [4.699, 8.564, 6.659], [8.505, 0.819, 11.646], [9.644, 3.925, 5.842], [10.428, 0.563, 9.061], [2.054, 8.181, 11.992], [8.987, 10.266, 9.364], [4.219, 6.012, 6.978], [7.773, 5.666, 8.073], [6.551, 6.678, 6.054], [3.427, 3.246, 12.585], [7.867, 4.603, 13.803], [0.266, 3.908, 10.145], [0.819, 9.331, 6.886], [5.717, 0.918, 13.282], [2.749, 7.837, 8.401], [1.814, 3.294, 6.32], [8.043, 6.754, 10.283], [3.213, 1.662, 13.194], [3.799, 9.58, 13.165], [7.659, 2.09, 14.478], [1.415, 4.682, 11.07], [6.019, 4.172, 6.709], [0.948, 5.666, 8.659], [7.839, 10.371, 10.501], [6.367, 0.152, 9.827], [9.992, 1.498, 7.808], [9.771, 8.069, 12.01], [1.41, 1.772, 5.91], [4.308, 4.536, 10.12], [2.364, 9.515, 6.435], [7.235, 5.285, 6.564], [4.326, 6.97, 12.755], [1.908, 3.621, 12.201], [0.596, 7.835, 9.9], [9.992, 1.433, 11.995], [8.714, 3.237, 14.041], [4.112, 3.984, 8.626], [5.928, 7.349, 8.573], [10.37, 1.303, 6.226], [5.756, 5.321, 10.122], [0.478, 0.822, 13.135], [1.483, 3.366, 7.918], [7.453, 9.03, 11.304], [4.463, 8.73, 10.76], [9.523, 2.87, 12.65], [2.858, 5.246, 10.454], [8.346, 4.826, 5.447], [4.884, 8.586, 15.677], [3.562, 5.562, 21.605], [10.56, 0.311, 21.602], [5.27, 1.664, 19.733], [7.06, 8.089, 21.415], [1.782, 4.214, 19.625], [5.268, 9.491, 19.401], [3.52, 8.347, 19.287], [5.346, 6.946, 19.789], [8.829, 4.219, 19.668], [10.267, 10.234, 17.928], [10.561, 4.088, 22.99], [3.531, 9.724, 17.614], [8.809, 2.794, 23.362], [7.174, 4.519, 17.825], [1.811, 1.425, 21.884], [2.257, 0.218, 15.642], [5.31, 8.047, 23.37], [3.562, 4.087, 22.987], [6.963, 7.074, 17.768], [5.312, 1.424, 21.884], [8.806, 6.941, 19.734], [1.712, 7.004, 19.754], [3.576, 6.876, 17.954], [3.559, 2.836, 21.401], [6.747, 8.498, 16.016], [7.127, 9.67, 17.68], [1.815, 5.235, 23.421], [3.561, 0.309, 21.599], [8.811, 6.68, 21.902], [1.81, 2.794, 23.355], [5.313, 4.144, 19.427], [1.889, 5.654, 18.195], [8.811, 10.491, 23.418], [10.562, 5.564, 21.609], [6.957, 8.323, 19.368], [10.56, 9.344, 22.997], [1.733, 0.5, 17.861], [5.151, 5.105, 16.052], [5.311, 2.793, 23.356], [10.553, 2.84, 21.403], [8.773, 5.646, 18.22], [5.311, 5.234, 23.42], [10.48, 8.48, 19.254], [10.552, 8.091, 21.416], [8.808, 8.048, 23.377], [3.462, 4.361, 17.81], [7.06, 2.838, 21.402], [9.68, 3.508, 15.28], [8.81, 1.427, 21.887], [7.117, 3.101, 19.314], [5.313, 6.676, 21.898], [7.062, 4.086, 22.99], [8.673, 9.445, 19.651], [1.8, 1.63, 19.706], [0.734, 2.272, 17.473], [5.352, 0.533, 18.013], [3.561, 9.343, 22.994], [7.063, 5.563, 21.607], [1.812, 10.49, 23.415], [10.594, 3.057, 19.307], [5.31, 10.489, 23.416], [1.808, 8.048, 23.369], [8.813, 5.236, 23.422], [5.308, 5.603, 17.973], [3.533, 3.025, 19.352], [7.061, 9.342, 22.996], [10.508, 7.124, 17.625], [1.811, 6.677, 21.898], [7.062, 0.309, 21.602], [3.559, 8.087, 21.413], [9.011, 1.656, 19.693], [1.674, 1.26, 14.325], [1.839, 2.814, 15.123], [5.651, 5.754, 13.961], [1.514, 5.284, 16.192], [0.748, 6.881, 15.834], [7.314, 10.004, 14.889], [3.632, 1.744, 17.77], [1.987, 8.016, 15.739], [7.211, 1.538, 18.053], [1.757, 9.462, 19.296], [0.632, 3.64, 16.18], [3.959, 3.178, 15.88], [8.594, 0.32, 18.48], [10.034, 6.663, 14.692], [10.418, 4.533, 17.828], [3.215, 9.161, 15.89], [8.517, 6.221, 14.151], [4.206, 3.981, 13.76], [5.502, 1.249, 15.901], [7.294, 6.799, 15.26]]}, "run_times": ["melt and quench of 2 cells with the learned potential PET-MAD, 64 runs (164 atoms): 3,118 to 6,490 s each on 4 vCPUs (AMD EPYC).", "r²SCAN relaxation in VASP, 128 runs (164 atoms): 824 to 10,440 s each on 16 vCPUs (AMD EPYC, Intel Xeon).", "HSE06 single point in VASP, 4 runs (164 atoms): 1,146 to 2,116 s each on 16 vCPUs (AMD EPYC)."]}